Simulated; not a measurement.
{"formula": "CsRbReO4", "space_group": "I-4", "property": "relaxed structure and formation energy", "method": {"name": "r²SCAN+rVV10", "program": "dft"}, "notes": ["The values with spin–orbit coupling rest on a further run, with no atom moved and the spins started along c. All the others leave it out.", "The hull is built from a list of measured and predicted phases of these elements, in the same method. Most of those were relaxed by a learned potential and then loosely by DFT, which in a few left the potential's cell as it was.", "In our tests the cohesive energies of 22 transition metals missed by 0.4 eV per atom on average, and a compound carries its elements' errors in proportion.", "The formation energy is relative to bcc Cs, bcc Rb, hcp Re and O₂ molecules.", "Our list of phases has no other structure of this formula, so none was compared.", "Its gap is called direct or indirect in the zone of the magnetic cell, which is twice as large as the crystal's primitive cell and folds its bands.", "r²SCAN+rVV10 can choose the wrong magnetic order, or give one to a crystal that really has none."], "caution": "Some of these results are doubtful; see the notes after them.", "values": {"formation_energy_eV_per_atom": -1.858, "energy_above_hull_meV_per_atom": 133, "cohesive_energy_eV_per_atom": 4.86, "band_gap_eV": 1.25, "gap_is_direct": false, "least_direct_gap_eV": 1.28, "density_g_per_cm3": 3.96, "volume_Å3_per_atom": 28.05, "magnetic_order": "antiferromagnetic", "kind_of_order_is_decided_in_this_method": true, "net_moment_μB_per_formula_unit": 0.0, "formation_energy_with_spin_orbit_eV_per_atom": -1.849, "band_gap_with_spin_orbit_eV": 1.19, "dimensions_of_bonding": 3, "is_polar": false, "nearest_neighbours_Å": {"Re–O": 1.78, "Rb–O": 2.77, "Cs–O": 2.97}, "neighbours": {"Cs": "8 O (4 at 2.97 and 4 at 3.79 Å)", "Rb": "4 O at 2.77 Å [RbO₄ tetrahedron, angles 103 to 123°]", "Re": "4 O at 1.78 Å [ReO₄ tetrahedron, angles 101 to 127°]", "O": "1 Re at 1.78 Å, 1 Rb at 2.77 Å and 2 Cs at 2.97 and 3.79 Å"}, "lowest_mixture_of_other_formulas": [{"formula": "Rb4Re2O9", "space_group": "C2/c", "share_of_atoms": 0.536, "formation_energy_eV_per_atom": -2.031, "structure_is_by_analogy": true}, {"formula": "Cs3ReO5", "space_group": "Cmcm", "share_of_atoms": 0.413, "formation_energy_eV_per_atom": -2.033, "structure_is_by_analogy": true}, {"formula": "CsReO4", "space_group": "Pnma", "share_of_atoms": 0.031, "formation_energy_eV_per_atom": -2.069, "structure_is_from": "the Materials Project"}, {"formula": "Re", "share_of_atoms": 0.02}], "energy_above_that_mixture_meV_per_atom": 133}, "structure": {"cell": {"a": 6.819, "c": 8.446}, "sites": [["Cs", "2a", 0, 0, 0], ["Rb", "2b", 0, 0, 0.5], ["Re", "2c", 0, 0.5, 0.25], ["O", "8g", 0.1517, 0.3228, 0.3438]], "relaxed_in": "r²SCAN+rVV10", "before_relaxation": {"source": "a calculated one from the Alexandria database", "space_group": "I-4", "cell": {"a": 6.879, "c": 9}, "sites": [["Cs", "2a", 0, 0, 0], ["Rb", "2b", 0, 0, 0.5], ["Re", "2c", 0, 0.5, 0.25], ["O", "8g", 0.1508, 0.3226, 0.3422]]}}, "notes_on_the_results": {"notes": ["DFT reaches this structure both by itself and after a learned potential has taken the relaxation's first steps. No distortion of lower symmetry was looked for, except any that an order of spins or orbitals brings, so the crystal may be unstable against one.", "Where a spin is spread over several atoms, as here, the gap in r²SCAN+rVV10 was typically about half of HSE06's in our tests."], "on_the_method": {"known_error": "On compounds with a large volume per atom in our tests, it missed measured formation enthalpies by 0.06 eV per atom and volumes by 1.7% on average. Its competing phases and elements may have used any of our builds. Put on one zero, their energies agreed within 0.13 meV per atom in nine of ten, but about one magnetic run in fifty ended in another state."}}, "run_times": {"relaxation_and_ground_state": ["The learned potential PET-MAD, first guess at the structure, which DFT may not use (7 atoms): 12 s on 4 vCPUs (AMD EPYC).", "r²SCAN+rVV10 single point, 6 runs: from 4 s (7 atoms, 4×4×4 k-mesh, light settings) to 14 s (7 atoms, 192 k-points, spin-polarised) on 4 vCPUs (AMD EPYC), summing to 48 s.", "r²SCAN+rVV10 single point, 3 runs (14 atoms, spin-polarised): from 5 s (32 k-points, light settings) to 19 s (96 k-points) on 16 vCPUs, summing to 31 s.", "r²SCAN+rVV10 relaxation, 2 runs (7 atoms, 108 k-points, spin-polarised): 6 s (2 steps) and 9 s (8 steps) on 16 vCPUs.", "r²SCAN+rVV10 relaxation (7 atoms, 3×3×3 k-mesh, spin-polarised, 5 steps): 7 s on 4 vCPUs (AMD EPYC).", "r²SCAN+rVV10 single point with band energies, 3 runs (14 atoms, spin-polarised): from 5 s (16 k-points, bands at 11 k-points) to 19 s (96 k-points, bands at 79 k-points) on 16 vCPUs, summing to 42 s.", "r²SCAN+rVV10+SOC single point with band energies (14 atoms, 16 k-points, bands at 11 k-points): 8 s on 16 vCPUs (AMD EPYC).", "Together these used 30 vCPU-minutes."]}}